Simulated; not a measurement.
{"formula": "NiCu4Au", "space_group": "C2/m", "property": "relaxed structure and formation energy", "method": {"name": "r²SCAN", "program": "dft", "known_error": "On alloys and other crystals with few anions or none in our tests, it missed measured formation enthalpies by 0.05 eV per atom and volumes by 1.5% on average. Its competing phases and elements may have used any of our builds. Put on one zero, their energies agreed within 0.13 meV per atom in nine of ten, but about one magnetic run in fifty ended in another state."}, "notes": ["A learned potential took the relaxation's first steps, and DFT finished it. No distortion of lower symmetry was looked for, except any that an order of spins or orbitals brings, so the crystal may be unstable against one.", "The values with spin–orbit coupling rest on a further run, with no atom moved. All the others leave it out.", "The hull is built from a list of measured and predicted phases of these elements, in the same method. Most of those were relaxed by a learned potential and then loosely by DFT, which in a few left the potential's cell as it was.", "In our tests the cohesive energies of 22 transition metals missed by 0.4 eV per atom on average, and a compound carries its elements' errors in proportion.", "The states at the Fermi level are averaged over about 0.1 eV.", "A label such as Cu1 counts that element's sites, in the structure's order.", "The formation energy is relative to ferromagnetic fcc Ni, fcc Cu and fcc Au.", "Our list of phases has no other structure of this formula, so none was compared."], "values": {"formation_energy_eV_per_atom": 0.012, "energy_above_hull_meV_per_atom": 40, "cohesive_energy_eV_per_atom": 3.93, "band_gap_eV": 0.0, "states_at_fermi_level_per_eV_per_atom": 0.39, "unenhanced_sommerfeld_coefficient_mJ_per_K2_per_mol_of_atoms": 0.92, "density_g_per_cm3": 11.45, "volume_Å3_per_atom": 12.32, "magnetic_order": "none", "formation_energy_with_spin_orbit_eV_per_atom": 0.002, "band_gap_with_spin_orbit_eV": 0.0, "states_at_fermi_level_with_spin_orbit_per_eV_per_atom": 0.39, "dimensions_of_bonding": 3, "is_polar": false, "nearest_neighbours_Å": {"Cu–Cu": 2.49, "Ni–Cu": 2.54, "Cu–Au": 2.61}, "neighbours": {"Ni": "10 Cu (4 at 2.54, 2 at 2.55 and 4 at 2.57 Å) and 2 Au at 2.63 Å [cuboctahedron]", "Cu1": "7 Cu at 2.49 to 2.78 Å, 3 Ni (1 at 2.55 and 2 at 2.57 Å) and 2 Au at 2.64 Å [cuboctahedron]", "Cu2": "7 Cu at 2.49 to 2.78 Å, 2 Ni at 2.54 Å and 3 Au at 2.61 Å [cuboctahedron]", "Au": "10 Cu (6 at 2.61 and 4 at 2.64 Å) and 2 Ni at 2.63 Å [cuboctahedron]"}, "shortest_distances_of_other_pairs_Å": {"Ni–Ni": 3.62, "Au–Au": 3.62}, "lowest_mixture_of_other_formulas": [{"formula": "Cu3Au", "space_group": "Pm-3m", "share_of_atoms": 0.667, "formation_energy_eV_per_atom": -0.041, "structure_is_from": "the Materials Project"}, {"formula": "Cu", "share_of_atoms": 0.167}, {"formula": "Ni", "share_of_atoms": 0.167}], "energy_above_that_mixture_meV_per_atom": 40}, "structure": {"cell": {"a": 8.154, "b": 3.617, "c": 5.27, "beta": 107.96}, "sites": [["Ni", "2a", 0, 0, 0], ["Cu", "4i", 0.3283, 0, 0.1536], ["Cu", "4i", 0.3362, 0, 0.6844], ["Au", "2c", 0, 0, 0.5]], "relaxed_in": "r²SCAN", "before_relaxation": {"source": "a calculated one from the Alexandria database", "space_group": "C2/m", "cell": {"a": 8.3, "b": 3.715, "c": 5.273, "beta": 108.91}, "sites": [["Ni", "2a", 0, 0, 0], ["Cu", "4i", 0.3275, 0, 0.1546], ["Cu", "4i", 0.3369, 0, 0.682], ["Au", "2c", 0, 0, 0.5]]}}, "notes_on_the_results": {"notes": ["No lower state came from starting with parallel or opposed spins."]}, "run_times": {"relaxation_and_ground_state": ["The learned potential PET-OMat, first guess at the structure, which DFT may not use (6 atoms): 12 s on 4 vCPUs (AMD EPYC).", "r²SCAN single point, 9 runs (6 atoms): from 12 s (480 k-points, light settings) to 36 s (1,280 k-points) on 4 vCPUs (AMD EPYC), summing to 2.7 min.", "r²SCAN single point, 4 runs (12 atoms, spin-polarised, light settings): from 12 s (240 k-points) to 23 s (288 k-points) on 16 vCPUs (AMD EPYC), summing to 61 s.", "r²SCAN relaxation (6 atoms, 480 k-points, 6 steps): 10 s on 16 vCPUs (AMD EPYC).", "r²SCAN single point with band energies (6 atoms, 648 k-points, bands at 873 k-points): 13 s on 16 vCPUs (AMD EPYC).", "r²SCAN single point with density of states (6 atoms, 288 k-points, 2,304-point k-mesh for the density of states): 15 s on 16 vCPUs (AMD EPYC).", "r²SCAN+SOC single point with density of states (6 atoms, 288 k-points, 2,304-point k-mesh for the density of states): 36 s on 16 vCPUs (AMD EPYC).", "Together these used 48 vCPU-minutes."]}}